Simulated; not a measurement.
{"material": "amorphous SiO₂/largely crystalline HfO₂ with an oxide layer of 50% Be and 50% Zr", "family": "dipole layers between amorphous silica and largely crystalline hafnia", "design": {"dopant": "Zr", "codopant": "Be", "share": 50}, "added_cations_1e14_per_cm2": {"Be": 3.63, "Zr": 3.63}, "method": "Learned potentials made this structure. NEP89 quenched the two films, and PET-MAD relaxed them, and then, with every mass set to 25 u, melted the middle of the stack at 5000 K, held it at 3200 K for 4.5 ps, cooled it to 1400 K in 9 ps and then to 100 K, and relaxed it. r²SCAN at 500 eV (PAW, Γ point, dipole correction) then relaxed it for up to 12 steps, towards 0.12 eV/Å. Atoms tagged 0 stayed where the potentials put them, and those tagged 2 moved as one body. The undoped stacks' and crystalline oxides' values were calculated beforehand in the DFT code, with the same PAW files. A threshold shift is the vacuum step of a blank, which is the same stack with a layer of HfO₂, less this stack's.", "check_against_measurements": "This method missed its check: for six elements, differences between mean shifts were 0.32 V off, where 0.25 was allowed and predicting no change gives 0.44. That supports a large change's direction, and not its size. The other quantities are unchecked. No measured shift was compared for Be. No measured shift was compared for Zr.", "limits": "There is no silicon channel, gate metal or fixed charge, and the layer was put at the interface by hand. The potentials have no explicit long-range electrostatics. PET-MAD's energies favour large dipoles more than r²SCAN's do, so it probably exaggerates differences between layers. The slab's free faces can set its gap. The melt's height is fixed by an assumed volume for each oxide, which the added thickness mostly repeats.", "note": "This is one small glass. Its step scatters from glass to glass by 0.6 to 1.2 V, depending on the layer, so only the mean of many is a prediction. A state's shares are as the DFT code divides it among the atoms, and another division would give other shares.", "zero_of_the_shifts": "The blank only adds HfO₂ to HfO₂, which should shift nothing, yet its vacuum step lies 0.26 ± 0.05 V from that of the stack with no layer, for an unknown cause. So the zero of these shifts is unsure by about that much, and those from the blank were mostly more negative than the measured ones.", "threshold_shift_of_all_cells_V": {"mean": 0.034, "standard_error": 0.067, "cells": 128, "mean_from_the_stack_with_no_layer": 0.299}, "r2SCAN": {"vacuum_step_hafnia_less_silica_eV": -0.073, "slab_gap_eV": 3.813, "highest_filled_state_shares": {"O": 0.95, "Si": 0.0, "Hf": 0.05, "Zr": 0.0, "Be": 0.0}, "lowest_empty_state_shares": {"O": 0.32, "Si": 0.0, "Hf": 0.08, "Zr": 0.59, "Be": 0.01}, "threshold_shift_V": -0.903, "largest_force_left_eV_per_angstrom": 0.061, "dopants": {"Be": {"effective_coordination_number": 3.17, "oxygen_bond_angstrom": 1.586, "share_of_its_oxygens_on_Si": 0.29, "share_of_its_oxygens_on_Hf": 0.71}, "Zr": {"effective_coordination_number": 4.78, "oxygen_bond_angstrom": 2.07, "share_of_its_oxygens_on_Si": 0.13, "share_of_its_oxygens_on_Hf": 0.73}}, "Si_O_Si_bridges": 45, "oxygens_on_one_Si": 6, "O_O_bonds": 0}, "structure_from_the_learned_potentials": {"cell_angstrom": [10.5, 10.5, 29.0], "elements": "O O O O O O Si O Si Si Si O O O O O Si Si Si O O O O O O Si Si Si O O O Si O O O O Si O O O O Si O O O O Si Si O O Si Si O O Si O O O O O Si Si Si Si O O O Si O O O Si O O Hf O O Hf O Hf O O O Hf O Hf O O O O Hf O Hf Hf Hf Hf O O O O O O Hf O O O Hf O Hf O O O O Hf O O Hf Hf O O O Hf O O Hf O Hf O O O Hf Hf O O O Hf Hf O O O O Hf O O O Zr O Zr O Be Zr O Zr O O O O O O Be Be O O Be", "tags": "10111001101101000101001001100010000101111001000010001111001111100101010121112212222122111221211121121122211112112222121221122112211122122111222111111111111111111111", "positions_angstrom": [[8.113, 2.365, 10.414], [5.072, 6.774, 6.748], [5.908, 5.715, 10.006], [8.303, 4.234, 12.166], [0.25, 8.7, 12.677], [7.881, 7.636, 6.411], [1.552, 8.604, 6.753], [6.366, 8.317, 11.044], [4.332, 5.37, 9.993], [4.148, 9.952, 6.586], [8.313, 0.223, 13.677], [3.739, 6.653, 10.752], [2.979, 3.093, 6.655], [3.99, 2.009, 12.675], [3.766, 5.393, 8.478], [9.77, 1.144, 8.843], [4.413, 2.364, 6.887], [7.056, 9.777, 11.2], [8.202, 1.289, 9.246], [3.948, 4.06, 10.867], [1.189, 4.68, 8.237], [5.832, 3.13, 6.579], [2.431, 8.734, 11.278], [2.469, 7.542, 7.618], [9.342, 5.638, 5.69], [0.378, 7.11, 13.088], [4.397, 0.534, 12.071], [9.357, 4.074, 6.136], [6.7, 7.83, 8.602], [0.802, 9.751, 7.617], [1.177, 6.743, 9.957], [0.252, 5.694, 9.098], [4.373, 0.968, 6.038], [9.897, 6.681, 8.098], [2.63, 5.498, 6.155], [8.176, 6.562, 10.542], [3.447, 0.871, 9.04], [1.467, 0.329, 12.815], [0.492, 10.051, 10.321], [6.098, 3.043, 11.776], [9.605, 6.267, 12.627], [7.42, 2.819, 6.859], [1.883, 1.278, 8.857], [6.362, 1.397, 18.666], [0.444, 3.66, 6.048], [4.423, 2.023, 8.475], [1.805, 4.212, 6.78], [0.62, 0.262, 8.856], [8.031, 1.752, 13.104], [3.784, 10.035, 8.178], [9.432, 7.019, 6.557], [6.34, 7.835, 7.025], [5.947, 0.328, 11.712], [9.993, 4.851, 10.249], [6.751, 7.101, 10.036], [0.9, 9.899, 17.801], [8.34, 2.939, 5.45], [7.462, 1.465, 7.792], [3.129, 3.132, 17.634], [3.649, 0.515, 10.618], [4.632, 3.456, 12.237], [8.982, 5.442, 11.367], [2.275, 7.149, 11.059], [3.541, 6.37, 7.203], [8.438, 3.956, 7.534], [7.654, 10.356, 9.813], [2.795, 9.296, 5.881], [7.654, 2.775, 11.911], [5.598, 9.187, 6.461], [4.139, 10.098, 13.396], [0.24, 7.899, 6.014], [1.212, 9.703, 11.705], [7.7, 3.145, 21.531], [1.091, 5.065, 19.365], [2.379, 6.652, 19.404], [8.175, 9.745, 12.361], [7.7, 10.146, 21.532], [3.861, 1.391, 22.029], [5.947, 4.34, 19.057], [1.196, 6.64, 23.124], [7.744, 1.393, 23.489], [10.228, 6.642, 21.73], [10.227, 3.142, 21.732], [7.384, 3.14, 19.43], [2.491, 4.891, 23.5], [1.196, 3.14, 23.124], [0.557, 3.075, 18.01], [4.236, 0.814, 15.864], [8.837, 1.451, 19.768], [7.743, 4.892, 23.487], [6.451, 3.14, 23.118], [3.573, 8.372, 19.888], [9.114, 4.891, 22.016], [2.163, 3.119, 19.473], [5.06, 5.327, 15.155], [7.635, 10.242, 19.392], [0.05, 1.391, 23.544], [3.067, 5.571, 15.641], [6.361, 9.055, 16.794], [5.304, 1.39, 23.55], [8.765, 10.275, 17.584], [6.236, 8.898, 19.482], [1.197, 10.14, 23.124], [0.049, 4.892, 23.546], [2.45, 6.644, 21.542], [8.83, 4.572, 19.92], [9.88, 4.698, 18.294], [9.23, 6.507, 17.787], [4.547, 1.611, 17.778], [10.226, 10.14, 21.733], [3.812, 10.24, 18.203], [3.68, 1.703, 19.769], [4.974, 10.14, 21.737], [6.45, 6.639, 23.118], [2.491, 1.394, 23.501], [5.303, 8.389, 23.549], [5.327, 9.17, 15.007], [9.114, 1.391, 22.017], [1.062, 8.262, 19.685], [2.449, 3.145, 21.541], [7.701, 6.644, 21.531], [4.897, 8.47, 18.184], [3.526, 4.835, 19.917], [2.491, 8.393, 23.498], [3.863, 8.39, 22.027], [7.232, 10.178, 14.803], [10.054, 8.386, 18.156], [5.303, 4.89, 23.549], [7.743, 8.392, 23.486], [9.728, 0.104, 14.369], [2.206, 9.986, 19.462], [10.437, 1.125, 17.81], [0.049, 8.389, 23.546], [4.974, 3.14, 21.737], [7.325, 5.394, 15.673], [6.451, 10.139, 23.119], [9.114, 8.39, 22.016], [1.396, 7.19, 17.489], [5.588, 3.725, 16.319], [8.982, 8.728, 19.761], [4.975, 6.64, 21.735], [3.861, 4.89, 22.028], [2.449, 10.147, 21.542], [1.129, 1.247, 19.499], [8.214, 3.542, 17.564], [9.081, 6.344, 15.757], [10.472, 4.806, 16.163], [2.206, 7.515, 15.766], [2.375, 2.904, 14.511], [7.058, 4.102, 16.6], [2.602, 0.895, 14.681], [1.762, 6.541, 12.489], [1.726, 3.645, 16.139], [0.4, 6.976, 14.677], [5.479, 7.274, 14.562], [1.154, 1.523, 16.183], [8.95, 8.284, 16.107], [4.722, 4.521, 13.421], [4.259, 6.511, 18.257], [7.882, 9.473, 16.292], [0.483, 9.843, 14.015], [1.667, 9.41, 14.961], [3.876, 8.464, 16.25], [4.736, 5.194, 18.985]]}, "structure_after_r2SCAN": {"cell_angstrom": [10.5, 10.5, 29.0], "elements": "O O O O O O Si O Si Si Si O O O O O Si Si Si O O O O O O Si Si Si O O O Si O O O O Si O O O O Si O O O O Si Si O O Si Si O O Si O O O O O Si Si Si Si O O O Si O O O Si O O Hf O O Hf O Hf O O O Hf O Hf O O O O Hf O Hf Hf Hf Hf O O O O O O Hf O O O Hf O Hf O O O O Hf O O Hf Hf O O O Hf O O Hf O Hf O O O Hf Hf O O O Hf Hf O O O O Hf O O O Zr O Zr O Be Zr O Zr O O O O O O Be Be O O Be", "tags": "10111001101101000101001001100010000101111001000010001111001111100101010121112212222122111221211121121122211112112222121221122112211122122111222111111111111111111111", "positions_angstrom": [[8.041, 2.434, 10.342], [5.072, 6.774, 6.748], [5.856, 5.773, 10.056], [8.198, 4.336, 12.097], [0.155, 8.831, 12.623], [7.881, 7.636, 6.411], [1.552, 8.604, 6.753], [6.287, 8.375, 11.035], [4.278, 5.435, 10.007], [4.148, 9.952, 6.586], [8.166, 0.385, 13.641], [3.681, 6.722, 10.754], [2.979, 3.093, 6.655], [3.898, 2.138, 12.661], [3.766, 5.393, 8.478], [9.77, 1.144, 8.843], [4.413, 2.364, 6.887], [6.962, 9.838, 11.22], [8.202, 1.289, 9.246], [3.823, 4.123, 10.824], [1.189, 4.68, 8.237], [5.832, 3.13, 6.579], [2.387, 8.802, 11.297], [2.469, 7.542, 7.618], [9.342, 5.638, 5.69], [0.272, 7.252, 13.071], [4.307, 0.651, 12.087], [9.357, 4.074, 6.136], [6.7, 7.83, 8.602], [0.802, 9.751, 7.617], [1.158, 6.754, 9.963], [0.252, 5.694, 9.098], [4.373, 0.968, 6.038], [9.897, 6.681, 8.098], [2.63, 5.498, 6.155], [8.155, 6.65, 10.508], [3.447, 0.871, 9.04], [1.342, 0.488, 12.706], [0.449, 10.008, 10.268], [5.988, 3.156, 11.68], [9.556, 6.348, 12.579], [7.42, 2.819, 6.859], [1.883, 1.278, 8.857], [5.993, 1.786, 18.582], [0.444, 3.66, 6.048], [4.423, 2.023, 8.475], [1.805, 4.212, 6.78], [0.62, 0.262, 8.856], [7.907, 1.879, 13.006], [3.784, 10.035, 8.178], [9.432, 7.019, 6.557], [6.34, 7.835, 7.025], [5.855, 0.398, 11.72], [9.951, 4.881, 10.234], [6.705, 7.152, 10.056], [0.543, 10.297, 17.708], [8.34, 2.939, 5.45], [7.462, 1.465, 7.792], [2.762, 3.581, 17.535], [3.597, 0.571, 10.622], [4.533, 3.57, 12.196], [8.941, 5.517, 11.33], [2.219, 7.215, 11.086], [3.541, 6.37, 7.203], [8.438, 3.956, 7.534], [7.617, 10.391, 9.845], [2.795, 9.296, 5.881], [7.544, 2.889, 11.816], [5.598, 9.187, 6.461], [3.985, 10.254, 13.398], [0.24, 7.899, 6.014], [1.163, 9.788, 11.676], [7.263, 3.585, 21.442], [0.699, 5.47, 19.297], [2.002, 7.064, 19.332], [8.052, 9.806, 12.402], [7.262, 10.586, 21.442], [3.424, 1.831, 21.939], [5.495, 4.643, 18.907], [0.759, 7.08, 23.034], [7.306, 1.833, 23.399], [9.791, 7.082, 21.64], [9.79, 3.582, 21.642], [6.995, 3.536, 19.35], [2.054, 5.331, 23.41], [0.759, 3.58, 23.034], [0.209, 3.47, 17.894], [3.903, 1.287, 15.814], [8.43, 1.87, 19.703], [7.306, 5.332, 23.397], [6.014, 3.58, 23.028], [3.17, 8.799, 19.792], [8.676, 5.331, 21.926], [1.773, 3.546, 19.38], [4.824, 5.568, 15.051], [7.256, 10.657, 19.299], [-0.387, 1.83, 23.455], [2.84, 5.894, 15.524], [6.102, 9.394, 16.771], [4.867, 1.83, 23.46], [8.424, 10.676, 17.485], [5.824, 9.362, 19.466], [0.76, 10.58, 23.035], [-0.388, 5.332, 23.456], [2.013, 7.084, 21.453], [8.407, 5.001, 19.817], [9.513, 5.066, 18.23], [8.944, 6.884, 17.695], [4.199, 2.074, 17.711], [9.789, 10.58, 21.643], [3.449, 10.664, 18.105], [3.277, 2.124, 19.674], [4.537, 10.58, 21.647], [6.013, 7.079, 23.028], [2.054, 1.834, 23.411], [4.866, 8.829, 23.46], [5.156, 9.365, 14.943], [8.676, 1.831, 21.927], [0.673, 8.677, 19.601], [2.011, 3.585, 21.451], [7.264, 7.084, 21.441], [4.544, 8.902, 18.139], [3.133, 5.252, 19.825], [2.054, 8.833, 23.408], [3.426, 8.83, 21.937], [7.038, 10.457, 14.752], [9.706, 8.78, 18.088], [4.866, 5.33, 23.459], [7.306, 8.832, 23.396], [9.597, 0.319, 14.294], [1.834, 10.413, 19.363], [10.087, 1.522, 17.706], [-0.388, 8.829, 23.456], [4.537, 3.58, 21.647], [7.054, 5.692, 15.593], [6.013, 10.579, 23.029], [8.677, 8.83, 21.926], [1.118, 7.577, 17.426], [5.31, 4.0, 16.228], [8.585, 9.135, 19.652], [4.538, 7.08, 21.645], [3.424, 5.33, 21.938], [2.011, 10.586, 21.452], [0.739, 1.662, 19.396], [7.884, 3.872, 17.492], [8.792, 6.698, 15.671], [10.136, 5.158, 16.067], [1.991, 7.822, 15.732], [2.042, 3.215, 14.367], [6.778, 4.402, 16.503], [2.328, 1.225, 14.649], [1.676, 6.667, 12.529], [1.388, 3.987, 16.007], [0.191, 7.266, 14.655], [5.304, 7.507, 14.468], [0.856, 1.892, 16.1], [8.672, 8.644, 16.02], [4.603, 4.686, 13.328], [3.918, 6.933, 18.203], [7.605, 9.826, 16.257], [0.326, 10.036, 13.935], [1.473, 9.699, 14.92], [3.659, 8.816, 16.148], [4.34, 5.586, 18.891]]}, "run_times": ["melt and quench of 2 cells with the learned potential PET-MAD, 64 runs (164 atoms): 2,131 to 5,766 s each on 4 vCPUs (AMD EPYC, Intel Xeon).", "r²SCAN relaxation, 128 runs (164 atoms): 101 to 643 s each on 16 vCPUs (AMD EPYC, Intel Xeon).", "HSE06 single point, 4 runs (164 atoms): 531 to 794 s each on 16 vCPUs (AMD EPYC, Intel Xeon)."]}